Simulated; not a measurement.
{"formula": "Ca2Ru2O7", "space_group": "Fd-3m", "property": "vacancy", "of": {"defect": "O vacancy", "site": ["O", "8a", 0.125, 0.125, 0.125], "charge": 0}, "method": {"name": "r²SCAN supercell, relaxed in a fixed cell", "program": "dft", "known_error": "In 25 pure metals the vacancy's energy was 0.3 eV from the measured one on average and up to 1.1 eV off, and O's in twelve oxides 0.8 eV and up to 1.9; no alloy or metallic compound was checked, and of magnetic compounds only two oxides, whose O vacancies were 0.3 and 0.9 eV too high."}, "notes": ["It is in an antiferromagnetic supercell of 88 atoms that repeats every 10.2 Å.", "In the compound the chemical potential of O is at most its element's, and wherever it is lower, the vacancy costs less by as much.", "This functional tends to spread electrons that may really be localised, with a distortion and a deep level, and no starting structure was made to localise one.", "Only the neutral defect was calculated, though in a crystal with a gap a charged one may cost less.", "An element's sites are numbered in the order in which the structure lists them.", "The remaining notes are on the crystal's structure and ground state.", "A real form can lie above another if it is made at high pressure or temperature. DFT can also misrank two forms, as r²SCAN puts rutile above anatase, and hcp Co above bcc.", "r²SCAN can choose the wrong magnetic order, or give one to a crystal that really has none."], "caution": "The crystal's structure or ground state is in some doubt; see the notes after the results.", "structure": {"origin_choice": 2, "cell": {"a": 10.196}, "sites": [["Ca", "16c", 0, 0, 0], ["Ru", "16d", 0.5, 0.5, 0.5], ["O", "8a", 0.125, 0.125, 0.125], ["O", "48f", 0.4311, 0.125, 0.125]], "relaxed_in": "r²SCAN", "starting_structure": "a calculated one from the Materials Project"}, "values": {"formation_energy_with_its_atom_put_in_its_element_eV": 1.53, "the_same_with_no_atom_moved_eV": 3.11, "element_as": "O₂ molecules", "change_of_net_moment_muB": 0.0}, "ground_state": {"method": "r²SCAN", "program": "dft", "energy_above_hull_meV_per_atom": 9, "magnetic_order": "antiferromagnetic"}, "notes_on_the_results": {"notes": ["Of the sites that DFT relaxed, the cheapest is O1.", "Relaxing moves the nearest atoms: 4 Ca by 0.19 Å outwards on average.", "The crystal's gap in r²SCAN is 0.15 eV, and the vacancy leaves 2.0 electrons in the conduction band or near it, and 0.5 empty states in it, about 0.1 eV above the valence band. In so small a cell, the vacancy's energy can lie 0.5 eV from a lone one's.", "A learned potential (PET-OMat) gave DFT its first guesses, and found no other low minimum by pushing the atoms around this vacancy. Also relaxed: O2, 1.21 eV higher (its largest move is Ca's 0.22 Å); another O2, 1.29 eV higher (its largest move is Ca's 0.18 Å); a third O2, 1.46 eV higher (its largest move is Ru's 0.18 Å and its highest filled level lies about 0.1 eV above the valence band).", "The remaining notes are on the crystal's structure and ground state.", "The crystal lies 9 meV per atom above another structure of this formula, one built by analogy with a form of Ca₂Os₂O₇, in space group Ima2.", "In its magnetic order, a distortion shifts atoms by up to 0.05 Å, which is averaged out in the structure that is given.", "Without a U, the gap in r²SCAN of a compound with moments on an open d shell can be several times too narrow.", "The ground state leaves out spin–orbit coupling, which is strong on Ru, and can change or remove the moments, and with them the order and any gap."]}, "run_times": {"this_property": ["The learned potential PET-OMat, relaxations of a supercell with a vacancy (87 atoms, 4 defect positions): 42 s on 16 vCPUs (AMD EPYC).", "r²SCAN relaxation in a fixed cell, 5 runs (3×3×3 k-mesh, spin-polarised): from 3.2 min (87 atoms, 6 steps) to 6.9 min (87 atoms, 7 steps) on 16 vCPUs (AMD EPYC), summing to 23 min.", "r²SCAN single point, 10 runs (spin-polarised): from 30 s (44 atoms, 54 k-points) to 4.3 min (87 atoms, 3×3×3 k-mesh) on 16 vCPUs (AMD EPYC), summing to 26 min.", "Together these used 13 vCPU-hours.", "Its runs, timed or not, include those on the perfect crystal, but not any shared ones behind its element's energy."]}}